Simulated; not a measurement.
{"formula": "ScPd6Au2", "space_group": "P4_2/mnm", "property": "orbital make-up of the electronic states", "method": {"name": "r²SCAN, with Löwdin's projections of the states", "program": "our DFT code", "known_error": "In our tests on 61 crystals, our DFT code and VASP agreed within 0.05 eV on a centre and 1 point on a share nine times in ten, but another choice of orbitals often changes a share by 10 to 60% of itself, and typically moves a centre by 0.1 eV, or by 0.3 for an early metal's d and 0.7 for a metal's p."}, "notes": ["Our DFT code projects the states on free atoms' orbitals, made orthogonal by Löwdin's method, and our own script averages over energy, so counts and shares are approximate.", "A shell's centre is the mean energy of the middle 80% of its filled states, over all its element's atoms, and its marks are the means around their 10% and 90% points. Its count includes its share of the bonds, so a formally empty shell has one too.", "Energies are from the Fermi level, and states are counted down to −12 eV, or −17 for Sc 3d. A shell may have gaps between its marks, so its centre is a mean and needn't be a level. Weight in a distant band can pull a mark far out, and the centre too.", "Densities of states are of both spins, and are converged to about 5%, except beside narrow peaks and in dips. Those at the Fermi level are averaged over about 0.1 eV, so beside a steep edge they take in its tail.", "The rest of the states lies in shells that aren't named, such as most elements' outer s, or in no orbital, as between the atoms. Most metals' empty p shells aren't projected on, so their neighbours' counts and shares take in part of that weight.", "The d shell of Sc is wide enough to take in part of the neighbours' states, so its weight in the filled states and at the Fermi level can be too high.", "These states are calculated without spin–orbit coupling, which would split Au 5d."], "structure": {"cell": {"a": 8.371, "c": 4.059}, "sites": [["Sc", "2a", 0, 0, 0], ["Pd", "4f", 0.3377, 0.3377, 0], ["Pd", "8i", 0.0039, 0.3321, 0], ["Au", "4g", 0.3282, 0.6718, 0]], "relaxed_in": "r²SCAN", "starting_structure": "a calculated one from the Alexandria database"}, "values": {"filled_shells": {"Sc 3d": {"electrons_per_atom": 1.7, "centre_eV": -2.84, "lower_mark_eV": -5.4, "upper_mark_eV": -0.9}, "Pd 4d": {"electrons_per_atom": 9.4, "centre_eV": -2.39, "lower_mark_eV": -4.7, "upper_mark_eV": -0.7}, "Au 5d": {"electrons_per_atom": 9.7, "centre_eV": -4.42, "lower_mark_eV": -5.5, "upper_mark_eV": -1.7}}, "states_at_the_fermi_level_per_eV_per_atom": 0.46, "mean_states_per_eV_per_atom_in_ranges_from_the_fermi_level": {"−1.5 to 0 eV": 1.43, "−0.3 to 0 eV": 0.74, "0 to 0.3 eV": 0.36, "0 to 1.5 eV": 0.3}, "shares_at_the_fermi_level_percent": {"Pd 4d": 67, "Au 5d": 5, "Sc 3d": 5, "the rest": 22}, "states_at_the_fermi_level_per_eV_per_atom_of_its_element": {"Sc 3d": 0.22, "Pd 4d": 0.46, "Au 5d": 0.11}}, "ground_state": {"method": "r²SCAN", "program": "our DFT code", "energy_above_hull_meV_per_atom": 0, "magnetic_order": "none"}, "notes_on_the_results": {"notes": ["Within 1.5 eV of the Fermi level the density of states, per eV and atom and averaged over about 0.1 eV, is highest (2.41) at −1.10 eV. Within 1.5 eV of the Fermi level it is lowest (0.21) at +1.25 eV."]}, "run_times": {"this_property": ["Our DFT code, r²SCAN single point with density of states (18 atoms, 225 k-points, 1,024-point k-mesh for the density of states): 47 s on 16 vCPUs (Intel Xeon)."]}}